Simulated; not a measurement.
{"property": "migration barrier, by several methods", "host": "WS2", "host_structure": "bulk 2H", "defect": "interstitial Cl", "charge": 1, "unpaired_electrons": 0, "definition": "The highest point of the lowest path that was found on which the guest can travel without end in at least one direction, counted from the defect's lowest form (a form is a relaxed local minimum), at a fixed charge and spin. As for diffusion in equilibrium, the path needn't pass through that form, though a guest that starts there has to get out of it first. The guest may take a host atom's site while that atom stays beside it (within 3.3 Å for the lowest form, unless the path has a lower one, and about 4.7 Å on the way, or 0.3 Å more in the larger cell). It leaves out the energy to form the defect, and any trapping at others. That path is r²SCAN's, for travel within the (0 0 1) plane. A rough first look in r²SCAN tried the charges +1 and −1. This one was taken as the lowest of those over part of the gap. It needn't be the stable one at a given Fermi level.", "in_every_method": "The structures are r²SCAN's, in fixed supercells on the host's measured lattice (Schutte et al., 1987, doi:10.1016/0022-4596(87)90057-0), and the other methods' values are at those. A method shares the doubts of those that it builds on. There is no zero-point, thermal or spin–orbit term, and the two functionals have no added dispersion term. The values are for supercells with no spin polarisation, and a state with opposite moments on two parts of the defect can be lower. A charged cell has a uniform background, and no correction, which would nearly cancel in a barrier.", "check_against_measurements": "Only the two functionals were set against measurements of anything like this defect. The search can miss a lower form or path, which no later method would mend, and a measured barrier can include trapping or be along a harder direction.", "methods": [{"method": "r²SCAN", "program": "dft", "how": "Plane-wave PAW DFT, on the host's measured lattice (Schutte et al., 1987, doi:10.1016/0022-4596(87)90057-0), with the supercell fixed and all atoms free, but for one far atom in each layer, whose two coordinates along the layer were fixed to keep the layers in register. Forms were relaxed from many starts and joined by climbing-image elastic bands, in r²SCAN at 420 eV, in 72 sites with one mean-value k-point. The search then went on from its low forms and hops in 192 sites with one mean-value k-point. In all it took 71 relaxations and 40 bands in r²SCAN. r²SCAN's barrier is from single points on the deciding structures, at 520 eV with 2×2×2 k-points. Those runs were made earlier, and aren't among the times below.", "known_error": "It missed 10 loosely measured barriers of interstitials, most in nitrides, by 0.43 eV on average (at worst 1.15 too low).", "barrier_eV": 0.09}, {"method": "HSE06", "program": "dft", "how": "r²SCAN's value, plus the change from r²SCAN to HSE06 in self-consistent single points, in 72 sites at 520 eV with one mean-value k-point.", "known_error": "With its own structures it did about as well as r²SCAN on those.", "barrier_eV": 0.03}, {"method": "RPA+ on r²SCAN's orbitals", "program": "dft", "how": "r²SCAN's value, plus the change from r²SCAN to exact exchange with random-phase correlation and a local short-range correction, evaluated once on r²SCAN's orbitals. That is for the whole cell of 72 sites at 500 eV, without the cores' correlation, at the one k-point (½, ½, 0).", "known_error": "It wasn't checked on this sort of defect, and was no nearer than r²SCAN to other guests' measured barriers. Another k-point moved its change by up to 0.24 eV in a test with a small gap, and by 0.03 or less in four others.", "doubts": ["Some of these results are doubtful; see the notes after them."], "barrier_eV": 0.0, "each_run_with_its_scf": ["44.6 minutes on 32 vCPUs, with 22 GiB", "24.2 minutes on 32 vCPUs, with 23 GiB"], "notes_on_the_results": {"doubts": ["In this method r²SCAN's two structures are level within 0.03 eV, so they probably aren't its own minimum and saddle, and its own barrier may be higher."]}}, {"method": "RPA+ on HSE06's orbitals", "program": "dft", "how": "HSE06's value, plus the change from HSE06 to exact exchange with random-phase correlation and a local short-range correction, evaluated once on HSE06's orbitals. That is for the whole cell of 72 sites at 500 eV, without the cores' correlation, at the one k-point (½, ½, 0).", "known_error": "It wasn't checked on this sort of defect, and was no nearer than r²SCAN to other guests' measured barriers. Other k-points moved its change by up to 0.05 eV in five hops in Si and Ge.", "doubts": ["Some of these results are doubtful; see the notes after them."], "barrier_eV": 0.0, "each_run_with_its_scf": ["34.1 minutes on 32 vCPUs, with 32 GiB", "53.4 minutes on 32 vCPUs, with 32 GiB"], "notes_on_the_results": {"doubts": ["In this method r²SCAN's two structures are level within 0.03 eV, so they probably aren't its own minimum and saddle, and its own barrier may be higher.", "The program warned of gap_may_close, as given below."]}}, {"method": "CCSD(T) embedded in RPA+", "program": "dft", "how": "The value in RPA+ on HSE06's orbitals, plus the change when coupled cluster with singles, doubles and perturbative triples replaces it for 54 electrons on and around 1 Cl and 6 S, in the same cell and at the same k-point. It keeps about 8 to 11 virtual natural orbitals for each occupied one, with an MP2 correction for more. The rest of the crystal stays in RPA+.", "known_error": "It wasn't checked on this sort of defect, and was no nearer than r²SCAN to other guests' measured barriers. A larger region or more virtual orbitals moved it by up to 0.03 eV in five simple closed-shell hops.", "doubts": ["Some of these results are doubtful; see the notes after them."], "barrier_eV": 0.0, "each_run_with_its_scf_and_rpa": ["69.4 minutes on 32 vCPUs, with 40 GiB", "64.5 minutes on 32 vCPUs, with 40 GiB"], "notes_on_the_results": {"doubts": ["In this method r²SCAN's two structures are level within 0.03 eV, so they probably aren't its own minimum and saddle, and its own barrier may be higher.", "The program warned of gap_may_close, as given below."]}}], "warnings_in_those_runs": {"gap_may_close": "In an SCF for embedding: The band gap may be spurious or overestimated because this calculation uses exact exchange with too few k-points.", "correlation_precision": "With these settings, the correlated method runs partly below double precision."}, "structures": {"about": "r²SCAN's places in the smaller cell, in Å, of the atoms near the change, at the minimum and then at the saddle, where like atoms are paired by nearness. The saddle needn't lie beside the minimum, so the arrows needn't show a single hop, and an atom's periodic image may be nearer to the guest than the place that is shown. A star marks CCSD(T)'s region.", "unit_cell_ang": [[3.153, 0.0, 0.0], [-1.577, 2.731, 0.0], [0.0, 0.0, 12.323]], "supercell_ang": [[0.0, 10.922, 0.0], [-9.459, 5.461, 0.0], [0.0, 0.0, 12.323]], "atoms": ["Cl* 0.00 0.00 0.00 → -0.64 0.35 0.23", "S* -0.79 0.45 1.91 → -0.79 0.44 2.11", "S* 0.80 -0.46 -1.91 → 0.86 -0.49 -1.73", "S* -2.38 -0.43 -1.68 → -2.40 -0.48 -1.69", "S* -0.82 2.27 -1.68 → -0.78 2.32 -1.69", "S* 2.39 0.42 1.67 → 2.34 0.43 1.65", "S* 0.83 -2.28 1.67 → 0.79 -2.25 1.65"]}, "run_times": ["r²SCAN single point, in the DFT code, 2 runs (73 atoms): 12 to 13 s each on 16 vCPUs (AMD EPYC).", "HSE06 single point, in the DFT code, 2 runs (73 atoms): 58 to 67 s each on 16 vCPUs (AMD EPYC).", "RPA+ single point on r²SCAN's orbitals, in the DFT code, 2 runs (73 atoms): 1,457 to 2,678 s each on 32 vCPUs (AMD EPYC).", "RPA+ single point on HSE06's orbitals, in the DFT code, 2 runs (73 atoms): 2,048 to 3,205 s each on 32 vCPUs (AMD EPYC).", "CCSD(T) within RPA+ single point on HSE06's orbitals, in the DFT code, 2 runs (73 atoms): 3,874 to 4,168 s each on 32 vCPUs (AMD EPYC)."]}